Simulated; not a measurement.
{"material": "YAs on In₂AsP(001)", "family": "semiconductors under one contact", "design": {"semiconductor": "In2AsP", "face": "(001)", "contact": "YAs"}, "name": "YAs on In₂AsP(001)", "semiconductor": "In2AsP", "semiconductor_face": "(001)", "contact": "YAs", "contact_structure": "rock salt", "contact_space_group": "Fm-3m", "spin": "none, so any magnetic order is left out", "terminating_element": null, "segregated_element": null, "method": "Periodic cells of alternating semiconductor and contact, each with two interfaces and its own orientation of the contact, which takes the strain. The learned potential PET-MAD chose each cell's endings and arrangement. Our DFT code then relaxed all but the semiconductor's middle in r²SCAN (PAW, 480 eV). A barrier joins r²SCAN's Fermi level to the bulk's HSE06 band edges through the electrostatic potential in that middle, with spin–orbit coupling in the valence edge. It and the interface energy are means of the cell's two interfaces. The interface energy is against the bulk semiconductor and the strained contact, whose strain energy is the learned potential's, at the chemical potentials given, which are in the middle of any range that is left free, and against the pure element for any added atoms. That with no reservoir has each cell at the potentials that favour it least, of those that the two crystals allow with the difference between the two mixed elements held as given. A relaxation has settled once its forces are under 0.12 eV/Å and the next step promises under 0.03 eV, or once they are under 0.35 eV/Å and two steps have gained under 0.03 eV.", "check_against_measurements": {"summary": "The calculated electron barriers were compared with 84 published values, for cleanly laid metals and a few silicides on 16 semiconductors, and their difference between two semiconductors under one contact was 0.42 eV off (root mean square), or 0.38 eV without two partly finished cases. Diamond, SiC, GaN and ZnO were then set aside, as their barriers had been 0.6 to 1.2 eV off in separate checks of changing the contact, and on the other eleven it was 0.30 eV off, against 0.58 eV for predicting none, with barriers that were 0.16 eV too low on average, and nearly 0.4 eV on ZnS, ZnTe and CdTe. The difference between two contacts on one III–V crystal was worse than predicting none, and so was that between two nitrides or other such compounds on Si or Ge. On Ge, counting a later comparison, six of the seven contacts that were calculated under 0.35 eV measure 0.49 to 0.60. The ordered alloys, InAs, GaSb, AlSb, AlP, BP, BAs, BeTe, CdSe, the polar faces of CdS, compound contacts on any of these but Si and Ge, hole barriers, interface energies and the effect of changing the face are unchecked.", "properties": {"electron barrier": {"bar": "missed, with an error in a change of 0.42 eV, against a bar of 0.40 and 1.50 for predicting no change, once two partly finished cases are counted", "least_change_taken_as_resolved": "0.45 eV"}}, "failed": {"a barrier's change between two contacts on one III–V crystal": "an error in a change of 0.22 eV, against a bar of 0.40 and 0.17 for predicting no change", "a barrier's change between two nitrides or other such compounds on Si or Ge": "an error in a change of 0.36 eV, against a bar of 0.40 and 0.26 for predicting no change"}}, "notes": ["arsenic's chemical potential is against its layers as r²SCAN relaxed them, which lie much further apart than in grey arsenic", "every interface is clean and at 0 K; the search lets the outer 3 to 4 Å of each crystal mix, which for a reactive metal can take up most or all of the contact, as that may be only 11 Å thick", "the search is short and can miss the lowest arrangement, and the barriers have no image lowering or band bending", "the k-mesh is shifted to leave out the zone's centre, so states at a band's very edge aren't sampled; a negative barrier means that the Fermi level lies in the band, and its size is rough", "VASP supplied the band edges' small steps from the k-mesh to the true extrema, and the spin–orbit shift", "the two mixed elements' chemical potentials differ as the energies of formation of InAs and InP do, or as nearly as the contact allows", "In₂AsP is an ordered crystal, which stands for the alloy with equal parts"], "caution": "Some of these results are doubtful; see the notes after them.", "electron_barrier_eV": 0.27, "hole_barrier_eV": 0.48, "hse06_band_gap_eV": 0.75, "interface_energy_J_per_m2": 0.81, "interface_energy_with_no_reservoir_J_per_m2": 0.86, "values_are": "means over the cells", "cells_without_a_result": 0, "barrier_standard_error_eV": 0.1, "barrier_standard_error_is": "from the 0.14 eV by which such a contact's cells usually scatter", "chemical_potentials_against_the_elements_eV": {"In": -0.37, "As": -0.39, "P": -0.37, "Y": -3.28}, "cells": [{"contact_face": "(100)", "contact_strains_percent": [3.1, 3.1], "area_angstrom2": 36.1, "formula": "As20In18P8Y10", "electron_barrier_eV": 0.34, "hole_barrier_eV": 0.41, "interface_energy_J_per_m2": 0.67, "k_mesh": [4, 4, 1], "largest_force_eV_per_angstrom": 0.029, "relaxation_settled": true, "thickest_mixed_layer_angstrom": 0.0, "contact_atoms": 20, "contact_atoms_over_3.6_angstrom_from_the_semiconductors": 12, "structure_from_the_learned_potential": {"lattice_angstrom": [[4.247, 4.248, 0.0], [-4.247, 4.248, 0.0], [0.005, -0.033, 41.538]], "species": ["As", "As", "Y", "Y", "Y", "Y", "As", "As", "In", "As", "As", "In", "In", "P", "P", "In", "In", "As", "As", "In", "In", "P", "P", "In", "In", "As", "As", "In", "In", "P", "P", "In", "In", "As", "As", "In", "In", "P", "P", "In", "In", "As", "As", "In", "As", "As", "Y", "Y", "Y", "Y", "As", "As", "Y", "Y", "As", "As"], "cartesian_positions_angstrom": [[-2.165, 4.272, -16.389], [2.155, 4.266, -16.388], [-0.005, 2.189, -16.373], [-0.0, 6.347, -16.369], [-2.25, 4.266, -13.527], [2.246, 4.263, -13.526], [-0.005, 2.259, -13.467], [-0.003, 6.268, -13.464], [-0.005, 4.25, -11.234], [2.465, 4.252, -10.54], [-2.475, 4.254, -10.539], [2.124, 2.128, -8.968], [2.124, 6.377, -8.969], [0.0, 6.372, -7.501], [0.0, 2.124, -7.501], [0.0, 0.0, -6.048], [0.0, 4.248, -6.048], [2.124, 4.248, -4.501], [-2.124, 4.248, -4.501], [2.124, 2.124, -2.952], [2.124, 6.372, -2.952], [0.0, 6.372, -1.5], [0.0, 2.124, -1.5], [0.0, 0.0, -0.047], [0.0, 4.248, -0.047], [2.124, 4.248, 1.5], [-2.124, 4.248, 1.5], [2.124, 2.124, 3.048], [2.124, 6.372, 3.048], [0.0, 6.372, 4.501], [0.0, 2.124, 4.501], [0.0, 0.0, 5.954], [0.0, 4.248, 5.954], [2.124, 4.248, 7.501], [-2.124, 4.248, 7.501], [2.118, 2.124, 9.062], [2.12, 6.372, 9.036], [0.015, 6.365, 10.498], [-0.024, 2.118, 10.5], [-0.006, 8.488, 11.969], [-0.006, 4.243, 11.971], [-2.131, 4.586, 13.541], [2.119, 3.898, 13.543], [-2.118, 2.118, 14.24], [-0.125, 2.118, 16.468], [0.117, 6.364, 16.472], [2.122, 4.113, 16.531], [-2.128, 4.367, 16.531], [0.042, 6.361, 19.373], [-0.048, 2.12, 19.372], [-2.131, 4.278, 19.394], [2.122, 4.205, 19.395], [2.133, 4.229, 22.27], [-2.133, 4.247, 22.27], [0.009, 6.352, 22.272], [-0.014, 2.126, 22.27]]}, "structure_relaxed_in_r2scan": {"lattice_angstrom": [[4.247, 4.248, 0.0], [-4.247, 4.248, 0.0], [0.005, -0.022, 41.557]], "species": ["As", "As", "Y", "Y", "Y", "Y", "As", "As", "In", "As", "As", "In", "In", "P", "P", "In", "In", "As", "As", "In", "In", "P", "P", "In", "In", "As", "As", "In", "In", "P", "P", "In", "In", "As", "As", "In", "In", "P", "P", "In", "In", "As", "As", "In", "As", "As", "Y", "Y", "Y", "Y", "As", "As", "Y", "Y", "As", "As"], "cartesian_positions_angstrom": [[-2.16, 4.264, -16.395], [2.148, 4.26, -16.396], [-0.007, 2.163, -16.38], [-0.006, 6.362, -16.379], [-2.217, 4.259, -13.536], [2.207, 4.259, -13.536], [-0.006, 2.217, -13.449], [-0.004, 6.299, -13.448], [-0.004, 4.248, -11.208], [2.448, 4.249, -10.538], [-2.456, 4.25, -10.537], [2.123, 2.125, -8.963], [2.123, 6.373, -8.963], [0.0, 6.372, -7.501], [0.0, 2.124, -7.501], [0.0, 0.0, -6.048], [0.0, 4.248, -6.048], [2.124, 4.248, -4.501], [-2.124, 4.248, -4.501], [2.124, 2.124, -2.952], [2.124, 6.372, -2.952], [0.0, 6.372, -1.5], [0.0, 2.124, -1.5], [0.0, 0.0, -0.047], [0.0, 4.248, -0.047], [2.124, 4.248, 1.5], [-2.124, 4.248, 1.5], [2.124, 2.124, 3.048], [2.124, 6.372, 3.048], [0.0, 6.372, 4.501], [0.0, 2.124, 4.501], [0.0, 0.0, 5.954], [0.0, 4.248, 5.954], [2.124, 4.248, 7.501], [-2.124, 4.248, 7.501], [2.12, 2.124, 9.056], [2.121, 6.372, 9.037], [0.011, 6.368, 10.495], [-0.018, 2.12, 10.496], [-0.005, 8.492, 11.959], [-0.006, 4.244, 11.959], [-2.13, 4.573, 13.534], [2.118, 3.913, 13.533], [-2.13, 2.118, 14.203], [-0.089, 2.118, 16.446], [0.079, 6.365, 16.445], [2.118, 4.154, 16.533], [-2.129, 4.33, 16.533], [0.022, 6.365, 19.377], [-0.028, 2.118, 19.377], [-2.129, 4.272, 19.391], [2.123, 4.21, 19.391], [2.123, 4.239, 22.277], [-2.128, 4.243, 22.277], [0.005, 6.358, 22.276], [-0.009, 2.123, 22.276]]}}, {"contact_face": "(100)", "contact_strains_percent": [3.1, 3.1], "area_angstrom2": 90.2, "formula": "As50In48P20Y25", "electron_barrier_eV": 0.2, "hole_barrier_eV": 0.55, "interface_energy_J_per_m2": 0.94, "k_mesh": [4, 4, 1], "largest_force_eV_per_angstrom": 0.025, "relaxation_settled": true, "thickest_mixed_layer_angstrom": 0.0, "contact_atoms": 50, "contact_atoms_over_3.6_angstrom_from_the_semiconductors": 32, "structure_from_the_learned_potential": {"lattice_angstrom": [[-8.495, 4.248, 0.0], [-4.247, -8.496, 0.0], [2.111, 2.09, 42.853]], "species": ["As", "As", "Y", "As", "As", "Y", "Y", "Y", "As", "Y", "Y", "Y", "As", "Y", "Y", "As", "As", "As", "As", "Y", "In", "In", "In", "In", "As", "As", "As", "As", "As", "In", "In", "In", "In", "In", "P", "P", "P", "P", "P", "In", "In", "In", "In", "In", "As", "As", "As", "As", "As", "In", "In", "In", "In", "In", "P", "P", "P", "P", "P", "In", "In", "In", "In", "In", "As", "As", "As", "As", "As", "In", "In", "In", "In", "In", "P", "P", "P", "P", "P", "In", "In", "In", "In", "In", "As", "As", "As", "As", "As", "In", "In", "In", "In", "In", "P", "P", "P", "P", "P", "In", "In", "In", "In", "In", "As", "As", "As", "As", "As", "In", "In", "In", "In", "Y", "As", "As", "As", "As", "Y", "Y", "As", "Y", "Y", "As", "Y", "Y", "Y", "Y", "As", "As", "Y", "As", "As", "Y", "Y", "Y", "Y", "Y", "As", "As", "As", "As", "As"], "cartesian_positions_angstrom": [[-7.612, 1.706, -17.162], [-5.116, -1.663, -17.162], [-2.116, -2.104, -17.101], [-2.543, -5.103, -17.004], [-5.939, -7.596, -17.004], [-5.555, -4.643, -17.043], [-11.418, -3.813, -17.041], [-8.099, -1.308, -17.036], [-8.486, -4.227, -16.962], [-4.63, 1.346, -17.034], [-5.08, -1.736, -14.423], [-7.652, 1.769, -14.42], [-2.116, -2.107, -14.314], [-1.722, 0.811, -14.165], [-2.51, -5.022, -14.161], [-5.489, -4.658, -14.094], [-11.488, -3.798, -14.091], [-8.073, -1.244, -13.979], [-4.658, 1.28, -13.978], [-8.492, -4.232, -13.251], [-4.328, -0.423, -11.714], [-8.416, 0.456, -11.709], [-4.552, -3.448, -11.724], [-8.19, 3.484, -11.726], [-2.255, -4.314, -10.617], [-1.996, 0.073, -10.607], [-6.769, -4.214, -10.626], [-10.213, -4.277, -10.624], [-6.374, 0.004, -10.181], [-6.329, 2.269, -8.891], [-10.62, -2.214, -9.002], [-6.369, -6.271, -8.998], [-6.414, -2.261, -8.892], [-2.124, -2.123, -8.994], [-8.495, -6.372, -7.501], [-8.495, -2.124, -7.501], [-4.247, -6.372, -7.501], [-4.247, -2.124, -7.501], [-8.495, 2.124, -7.501], [-8.495, -4.248, -6.048], [-8.495, 0.0, -6.048], [-4.247, -4.248, -6.048], [-4.247, 0.0, -6.048], [0.0, 0.0, -6.048], [-10.618, -4.248, -4.501], [-10.618, 0.0, -4.501], [-6.371, -4.248, -4.501], [-6.371, 0.0, -4.501], [-2.124, 0.0, -4.501], [-6.371, 2.124, -2.952], [-10.618, -2.124, -2.952], [-6.371, -6.372, -2.952], [-6.371, -2.124, -2.952], [-2.124, -2.124, -2.952], [-8.495, -6.372, -1.5], [-8.495, -2.124, -1.5], [-4.247, -6.372, -1.5], [-4.247, -2.124, -1.5], [-8.495, 2.124, -1.5], [-8.495, -4.248, -0.047], [-8.495, 0.0, -0.047], [-4.247, -4.248, -0.047], [-4.247, 0.0, -0.047], [0.0, 0.0, -0.047], [-10.618, -4.248, 1.5], [-10.618, 0.0, 1.5], [-6.371, -4.248, 1.5], [-6.371, 0.0, 1.5], [-2.124, 0.0, 1.5], [-6.371, 2.124, 3.048], [-10.618, -2.124, 3.048], [-6.371, -6.372, 3.048], [-6.371, -2.124, 3.048], [-2.124, -2.124, 3.048], [-8.495, -6.372, 4.501], [-8.495, -2.124, 4.501], [-4.247, -6.372, 4.501], [-4.247, -2.124, 4.501], [-8.495, 2.124, 4.501], [-8.495, -4.248, 5.954], [-8.495, 0.0, 5.954], [-4.247, -4.248, 5.954], [-4.247, 0.0, 5.954], [0.0, 0.0, 5.954], [-10.618, -4.248, 7.501], [-10.618, 0.0, 7.501], [-6.371, -4.248, 7.501], [-6.371, 0.0, 7.501], [-2.124, 0.0, 7.501], [-6.352, 2.14, 9.065], [-10.671, -2.129, 9.05], [-6.399, -6.387, 9.064], [-6.376, -2.124, 9.011], [-2.078, -2.118, 9.049], [-4.24, -2.005, 10.422], [-8.51, -2.255, 10.424], [-4.29, -6.372, 10.545], [-8.459, 2.116, 10.547], [-4.251, 2.118, 10.571], [-4.4, -4.11, 11.816], [-8.352, -0.15, 11.818], [-0.004, -0.003, 12.042], [-4.35, 0.009, 12.042], [-8.402, -4.271, 12.043], [-10.624, -0.003, 13.1], [-6.316, -3.817, 13.609], [-6.432, -0.446, 13.611], [-10.544, -4.381, 13.658], [-2.207, 0.12, 13.654], [-11.064, -2.009, 14.678], [-1.684, -2.247, 14.683], [-5.576, -6.042, 14.694], [-7.175, 1.779, 14.694], [-6.375, -2.133, 16.263], [-9.371, -1.706, 16.95], [-3.388, -2.557, 16.949], [-6.812, -5.131, 17.062], [-5.948, 0.872, 17.062], [-9.844, -4.65, 17.106], [-2.913, 0.386, 17.108], [-8.502, 4.241, 17.284], [-3.885, -5.547, 17.398], [-8.872, 1.282, 17.398], [-6.379, -2.132, 19.918], [-3.455, -2.521, 19.998], [-9.302, -1.745, 19.998], [-6.798, -5.069, 20.004], [-5.959, 0.802, 20.004], [-9.752, -4.681, 19.966], [-3.006, 0.419, 19.965], [-8.501, 4.238, 20.07], [-3.818, -5.504, 20.135], [-8.941, 1.242, 20.135], [-9.76, -4.692, 22.849], [-8.931, 1.247, 22.969], [-3.822, -5.52, 22.969], [-2.992, 0.42, 22.848], [-6.376, -2.137, 22.905], [-8.501, 4.238, 22.912], [-3.406, -2.548, 22.907], [-6.793, -5.106, 22.913], [-5.963, 0.838, 22.912], [-9.35, -1.72, 22.908]]}, "structure_relaxed_in_r2scan": {"lattice_angstrom": [[-8.495, 4.248, 0.0], [-4.247, -8.496, 0.0], [2.109, 2.1, 42.858]], "species": ["As", "As", "Y", "As", "As", "Y", "Y", "Y", "As", "Y", "Y", "Y", "As", "Y", "Y", "As", "As", "As", "As", "Y", "In", "In", "In", "In", "As", "As", "As", "As", "As", "In", "In", "In", "In", "In", "P", "P", "P", "P", "P", "In", "In", "In", "In", "In", "As", "As", "As", "As", "As", "In", "In", "In", "In", "In", "P", "P", "P", "P", "P", "In", "In", "In", "In", "In", "As", "As", "As", "As", "As", "In", "In", "In", "In", "In", "P", "P", "P", "P", "P", "In", "In", "In", "In", "In", "As", "As", "As", "As", "As", "In", "In", "In", "In", "In", "P", "P", "P", "P", "P", "In", "In", "In", "In", "In", "As", "As", "As", "As", "As", "In", "In", "In", "In", "Y", "As", "As", "As", "As", "Y", "Y", "As", "Y", "Y", "As", "Y", "Y", "Y", "Y", "As", "As", "Y", "As", "As", "Y", "Y", "Y", "Y", "Y", "As", "As", "As", "As", "As"], "cartesian_positions_angstrom": [[-7.61, 1.702, -17.164], [-5.12, -1.669, -17.165], [-2.117, -2.108, -17.099], [-2.543, -5.106, -17.005], [-5.939, -7.606, -17.005], [-5.554, -4.652, -17.058], [-11.422, -3.813, -17.057], [-8.096, -1.305, -17.053], [-8.488, -4.232, -16.948], [-4.634, 1.336, -17.052], [-5.075, -1.728, -14.437], [-7.657, 1.754, -14.436], [-2.119, -2.109, -14.266], [-1.713, 0.812, -14.178], [-2.523, -5.031, -14.176], [-5.484, -4.656, -14.094], [-11.495, -3.811, -14.091], [-8.07, -1.239, -13.986], [-4.662, 1.266, -13.984], [-8.49, -4.236, -13.303], [-4.318, -0.42, -11.719], [-8.42, 0.443, -11.72], [-4.556, -3.436, -11.734], [-8.182, 3.458, -11.734], [-2.263, -4.31, -10.617], [-1.982, 0.068, -10.61], [-6.769, -4.218, -10.615], [-10.214, -4.272, -10.612], [-6.371, 0.003, -10.184], [-6.324, 2.263, -8.897], [-10.623, -2.215, -9.008], [-6.366, -6.274, -9.006], [-6.418, -2.258, -8.898], [-2.124, -2.123, -8.998], [-8.495, -6.372, -7.501], [-8.495, -2.124, -7.501], [-4.247, -6.372, -7.501], [-4.247, -2.124, -7.501], [-8.495, 2.124, -7.501], [-8.495, -4.248, -6.048], [-8.495, 0.0, -6.048], [-4.247, -4.248, -6.048], [-4.247, 0.0, -6.048], [0.0, 0.0, -6.048], [-10.618, -4.248, -4.501], [-10.618, 0.0, -4.501], [-6.371, -4.248, -4.501], [-6.371, 0.0, -4.501], [-2.124, 0.0, -4.501], [-6.371, 2.124, -2.952], [-10.618, -2.124, -2.952], [-6.371, -6.372, -2.952], [-6.371, -2.124, -2.952], [-2.124, -2.124, -2.952], [-8.495, -6.372, -1.5], [-8.495, -2.124, -1.5], [-4.247, -6.372, -1.5], [-4.247, -2.124, -1.5], [-8.495, 2.124, -1.5], [-8.495, -4.248, -0.047], [-8.495, 0.0, -0.047], [-4.247, -4.248, -0.047], [-4.247, 0.0, -0.047], [0.0, 0.0, -0.047], [-10.618, -4.248, 1.5], [-10.618, 0.0, 1.5], [-6.371, -4.248, 1.5], [-6.371, 0.0, 1.5], [-2.124, 0.0, 1.5], [-6.371, 2.124, 3.048], [-10.618, -2.124, 3.048], [-6.371, -6.372, 3.048], [-6.371, -2.124, 3.048], [-2.124, -2.124, 3.048], [-8.495, -6.372, 4.501], [-8.495, -2.124, 4.501], [-4.247, -6.372, 4.501], [-4.247, -2.124, 4.501], [-8.495, 2.124, 4.501], [-8.495, -4.248, 5.954], [-8.495, 0.0, 5.954], [-4.247, -4.248, 5.954], [-4.247, 0.0, 5.954], [0.0, 0.0, 5.954], [-10.618, -4.248, 7.501], [-10.618, 0.0, 7.501], [-6.371, -4.248, 7.501], [-6.371, 0.0, 7.501], [-2.124, 0.0, 7.501], [-6.351, 2.141, 9.066], [-10.677, -2.129, 9.052], [-6.396, -6.39, 9.066], [-6.374, -2.124, 9.019], [-2.07, -2.12, 9.052], [-4.232, -2.001, 10.42], [-8.516, -2.253, 10.42], [-4.296, -6.368, 10.547], [-8.452, 2.114, 10.547], [-4.25, 2.121, 10.568], [-4.392, -4.1, 11.824], [-8.358, -0.154, 11.824], [-0.004, -0.003, 12.041], [-4.349, 0.014, 12.047], [-8.402, -4.269, 12.048], [-10.623, -0.003, 13.108], [-6.323, -3.816, 13.598], [-6.428, -0.44, 13.597], [-10.55, -4.392, 13.65], [-2.201, 0.136, 13.649], [-11.056, -2.021, 14.688], [-1.697, -2.234, 14.689], [-5.563, -6.04, 14.706], [-7.191, 1.782, 14.706], [-6.378, -2.13, 16.309], [-9.378, -1.702, 16.955], [-3.379, -2.559, 16.954], [-6.802, -5.136, 17.06], [-5.955, 0.875, 17.06], [-9.836, -4.658, 17.13], [-2.921, 0.397, 17.13], [-8.502, 4.241, 17.236], [-3.872, -5.548, 17.414], [-8.886, 1.285, 17.413], [-6.379, -2.132, 19.904], [-3.45, -2.523, 20.018], [-9.308, -1.74, 20.019], [-6.802, -5.068, 20.022], [-5.956, 0.804, 20.021], [-9.753, -4.68, 19.969], [-3.005, 0.417, 19.968], [-8.502, 4.24, 20.068], [-3.818, -5.501, 20.136], [-8.94, 1.238, 20.136], [-9.772, -4.689, 22.854], [-8.934, 1.261, 22.972], [-3.823, -5.526, 22.972], [-2.986, 0.424, 22.853], [-6.379, -2.133, 22.909], [-8.503, 4.239, 22.913], [-3.41, -2.55, 22.91], [-6.796, -5.102, 22.913], [-5.962, 0.837, 22.912], [-9.348, -1.715, 22.91]]}}], "notes_on_the_results": {"notes": ["the search could add or remove atoms at the chemical potentials given, as if from a reservoir, and the interface energy includes what that gained; had the two crystals been their only source, with pure elements left over or the alloy's proportions shifted, the same cells would give 0.86 J/m², or less if those elements reacted in turn", "along (001) this ordered alloy is a stack of pure planes, and the search tried only three of each face's four endings, so which parent compound's layer meets the contact, and a surplus of up to a plane, may come from that limit or from only a slight preference"]}, "run_times": ["structure search with the learned potential PET-MAD, 3 runs (56 to 143 atoms): 353 to 894 s each on 16 vCPUs (AMD EPYC).", "r²SCAN relaxation in our DFT code, 2 runs (56 to 143 atoms): 32 to 136 s each on 16 vCPUs (AMD EPYC).", "r²SCAN single point in our DFT code (56 atoms): 55 s on 16 vCPUs (AMD EPYC).", "r²SCAN single point in our DFT code (143 atoms): 220 s on 60 vCPUs (AMD EPYC)."]}